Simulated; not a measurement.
{"material": "amorphous Si₇₉H₂₁ at 2.191 g/cm³", "nominal_atomic_percent": {"H": 21.0, "Si": 79.0}, "how_its_cells_were_made": "Learned potentials (NEPs) cooled 6 melts of about 114 atoms (starting temperature 2100 to 2200 K) at 4.5 to 78 K/ps, at the stated density. Of several coolings of each, the amorphous one of lowest energy was annealed by the learned potential PET-MAD. The amorphous ones were 6 from NEP89. VASP, in r²SCAN+rVV10 without spin, then relaxed each glass's atoms at 0 K. Springs hindered gas molecules from forming while it was hot. The density is an input. So fast a quench leaves far more dangling bonds than a real film has, and the composition may really crystallise or unmix.", "cell": "Number 2 of 6. One cell's values scatter about the glass's.", "atoms_in_the_cell": {"H": 24, "Si": 91}, "structure": {"method": "A learned potential's quench, last relaxed in r²SCAN+rVV10 by our DFT code.", "cubic_cell_side_angstrom": 12.505, "positions_angstrom": {"H": [[12.35, 0.24, 8.6], [11.37, 0.17, 12.0], [0.25, 11.75, 0.92], [0.2, 1.67, 1.2], [1.97, 0.13, 9.51], [2.28, 12.39, 2.05], [1.04, 12.39, 4.91], [11.23, 0.03, 4.21], [12.08, 8.17, 4.08], [0.43, 0.37, 2.64], [7.94, 10.21, 11.0], [10.87, 10.34, 4.05], [10.88, 5.07, 9.01], [10.42, 5.41, 4.98], [11.59, 9.08, 1.65], [11.78, 12.43, 6.5], [0.23, 9.98, 5.56], [10.15, 10.06, 6.68], [10.46, 9.88, 12.29], [1.25, 10.03, 8.31], [0.41, 1.62, 10.47], [11.71, 9.81, 8.28], [8.21, 9.28, 0.18], [9.18, 11.18, 1.0]], "Si": [[4.68, 3.69, 1.46], [2.53, 3.46, 2.4], [0.73, 8.85, 4.73], [6.95, 6.77, 1.34], [9.44, 11.94, 8.72], [7.32, 11.57, 10.98], [8.79, 0.79, 10.49], [6.71, 1.83, 10.09], [11.95, 7.34, 11.09], [3.0, 1.48, 6.26], [9.28, 1.61, 1.6], [5.46, 12.16, 7.33], [4.76, 4.66, 11.85], [8.78, 7.95, 0.52], [3.43, 2.06, 4.03], [0.57, 6.24, 0.28], [5.2, 8.84, 10.92], [6.8, 6.1, 8.72], [9.64, 6.67, 11.32], [2.59, 7.31, 0.61], [8.2, 12.0, 1.78], [10.53, 8.11, 2.09], [3.92, 10.94, 4.15], [9.45, 8.82, 6.19], [7.83, 6.2, 3.44], [10.41, 2.67, 7.5], [5.51, 8.33, 2.28], [12.22, 2.93, 4.38], [4.0, 6.82, 11.27], [9.38, 8.04, 9.37], [5.9, 9.75, 4.1], [8.4, 3.45, 6.67], [2.8, 5.76, 4.57], [10.66, 10.03, 9.32], [6.64, 2.87, 8.05], [10.11, 4.88, 0.38], [4.83, 1.26, 0.98], [12.4, 6.07, 7.22], [2.7, 10.09, 7.98], [5.2, 4.64, 7.83], [10.44, 1.32, 12.09], [0.08, 0.62, 4.05], [6.24, 11.93, 0.51], [5.67, 2.77, 4.5], [8.2, 5.76, 6.87], [5.3, 1.77, 6.58], [7.3, 9.22, 7.19], [0.97, 4.22, 11.64], [5.55, 12.24, 9.64], [0.81, 10.85, 12.39], [5.51, 8.39, 5.99], [1.38, 2.44, 0.7], [11.61, 9.64, 11.37], [1.64, 2.81, 7.59], [9.74, 9.36, 3.94], [12.23, 3.75, 6.57], [2.43, 9.38, 3.24], [8.23, 4.99, 10.21], [3.06, 1.4, 11.98], [1.68, 7.18, 6.05], [6.58, 6.43, 5.33], [8.01, 2.22, 4.75], [2.84, 6.56, 9.22], [3.45, 8.0, 7.34], [0.59, 6.1, 9.49], [3.45, 7.3, 2.83], [9.96, 2.79, 3.54], [0.94, 4.78, 3.41], [4.91, 4.82, 5.47], [3.12, 4.28, 8.68], [3.41, 11.62, 6.37], [3.06, 3.45, 10.81], [8.18, 3.53, 0.87], [3.59, 0.21, 2.7], [7.02, 8.33, 9.34], [3.89, 10.57, 9.94], [10.15, 3.84, 9.5], [6.83, 3.66, 11.49], [4.96, 9.88, 0.57], [9.89, 5.11, 3.6], [7.63, 11.49, 7.29], [2.56, 9.65, 0.9], [10.41, 0.41, 6.84], [7.99, 10.9, 3.81], [2.37, 11.9, 11.08], [8.54, 0.01, 5.43], [11.28, 3.4, 11.47], [0.86, 1.19, 9.12], [11.55, 5.94, 2.1], [6.7, 4.55, 2.3], [10.16, 6.98, 7.34]]}}, "density": {"method": "It's an input.", "g_per_cm3": 2.19}, "pressure": {"method": "The static pressure at that density, in r²SCAN+rVV10 by our DFT code.", "known_error": "It was within 1.5 GPa of VASP's in 19 films. It depends on the quench, and isn't a prediction of a deposited film's stress.", "gpa": 2.1}, "thermal_conductivity": {"method": "Calculated by the harmonic theory of Allen and Feldman, in r²SCAN+rVV10 without spin, by our plane-wave PAW DFT code. That relaxed the cell's atoms again at its volume, to 0.003 eV/Å, and found its force constants by perturbation theory, at 500 eV and the k-point (¼, ¼, ¼). They were interpolated to 4×4×4 wavevectors. The long-ranged forces of the Born charges are left out in this cell, where the filled and empty levels at that k-point, which may be a defect's, lie within 0.5 eV, and the levels there are smeared by 0.05 eV. A mode's diffusivity sums its couplings to the others by the heat flux, and we gave that sum's delta function a Gaussian's standard deviation of 1.1 meV, which is four spacings of the lower half of the modes. The modes have Bose–Einstein statistics, and the structure is frozen at every temperature. Anharmonicity, the long free paths of sound waves, any electrons' heat and a film's interfaces are left out.", "known_error": "It failed its check, and can read far too low. For 17 films of silicon nitride, silicon and carbon at room temperature, it gave a median 0.7 of the measured value, and 0.4 to 1.0 for eight in ten. It told them apart no better than one constant does. Hydrogenated silicon came out at a third of the measured value, and a bulk diamond-like carbon at under a tenth. Three carbon films read 0.8 to 1.5 at room temperature, and 0.4 to 0.9 at 100 K.", "cautions": ["Some of these results are doubtful; see the notes after them."], "at_300_k_w_per_m_k": 0.598, "along_x_y_and_z_at_300_k_w_per_m_k": [0.579, 0.585, 0.628], "by_temperature_w_per_m_k": {"100 K": 0.374, "150 K": 0.478, "200 K": 0.538, "250 K": 0.574, "300 K": 0.598, "400 K": 0.624, "500 K": 0.637, "600 K": 0.645}, "notes_on_the_results": {"cautions": ["In this cell, halving or doubling the Gaussian changes the value at 100 K by 12%."]}}, "run_times": ["r²SCAN+rVV10 relaxation, perturbation theory and Allen–Feldman sums in our DFT code (115 atoms): 1,631 s on 16 vCPUs (AMD EPYC)."]}